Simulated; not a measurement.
{"property": "migration barrier of a dopant or an impurity", "host": "ZnTe", "host_structure": "zinc-blende", "guest": "Ni", "defect": "interstitial Ni", "charge": 1, "unpaired_electrons": 1, "choice_of_charge": "A rough first look in r²SCAN tried the charges +2, +1 and 0. This one was taken as the lowest of those over part of the gap. It needn't be the stable one at a given Fermi level.", "definition": "The highest point of the lowest path that was found on which the guest can travel without end in at least one direction, counted from the defect's lowest form (a form is a relaxed local minimum), at a fixed charge and spin. As for diffusion in equilibrium, the path needn't pass through that form, though a guest that starts there has to get out of it first. The guest may take a host atom's site while that atom stays beside it (within 3.3 Å for the lowest form, unless the path has a lower one, and about 4.7 Å on the way, or 0.3 Å more in the larger cell). It leaves out the energy to form the defect, and any trapping at others.", "method": "Plane-wave PAW DFT in our DFT code, on the host's r²SCAN lattice, with the supercell fixed and all atoms free. Forms were relaxed from many starts and joined by climbing-image elastic bands, in r²SCAN at 420 eV, in 64 sites with 2×2×2 k-points. The search then went on from its low forms and hops in 128 sites with one mean-value k-point. In all it took 56 relaxations and 21 bands in r²SCAN. r²SCAN's barrier is from single points on the deciding structures, at 520 eV with 2×2×2 k-points. HSE06's adds to each of those the change from r²SCAN to HSE06 in the 64-site cell, where both relaxed the forms and the bands. HSE06 had no search of its own. The number of unpaired electrons was held, and a path on which it changes could be lower. A charged cell has a uniform background, and no correction, which would nearly cancel in a barrier. There is no zero-point, thermal, spin–orbit or added dispersion term.", "known_errors": "Against measured barriers of interstitials, r²SCAN missed 13 in covalent semiconductors, mostly silicon, by 0.11 eV on average (at worst 0.75 too low); 5 of H, Li and He in TiO₂, SnO₂ and In₂O₃ by 0.42 eV on average (at worst 1.15 too low); and 10 loosely measured ones, most in nitrides, by 0.43 eV on average (at worst 1.15 too low). HSE06 did about as well. None was of a halogen or in HfO₂, ZrO₂ or Al₂O₃, and a measured barrier can include trapping or be along a harder direction. The search can miss a lower form or path. A second one, with other random starts and twice the effort, moved 3 of 97 barriers by over 0.1 eV. VASP, on the same structures, came within 0.02 eV of 18 r²SCAN barriers of closed-shell defects in hosts with a gap, on average, and 0.11 at worst.", "doubts": ["Some of these results are doubtful; see the notes after them."], "migration_barrier_eV": {"r2SCAN": 0.17, "HSE06": null}, "r2SCAN_barrier_is_for_travel": "in all three dimensions", "why_null": {"HSE06": "The runs for its lowest form or its highest saddle gave no result."}, "directions": {"about": "These are r²SCAN's as relaxed, and those by extent count from form A. Directions and planes are in the conventional cell, and stand for their equivalents, which together may span more dimensions than one path does. All but the lowest had a lighter search, and so are upper bounds.", "r2SCAN_barriers_by_extent_of_travel_eV": {"in all three dimensions": 0.16}}, "path": {"about": "Structures and energies here are r²SCAN's as relaxed, before the final single points, and energies count from form A. A letter stands for all of a form's copies by symmetry, and a hop may be taken either way. Up to five of the lowest forms are listed, with those on the path. Other atoms than those named may lie well off their sites.", "forms": {"A": {"r2SCAN_energy_eV": 0.0, "is": "Ni between the sites. Nearest to the guest are 3 Te at 2.54 to 2.59 Å and 3 Zn at 2.63 to 2.64 Å."}, "B": {"r2SCAN_energy_eV": 0.31, "is": "Ni on a site of Zn, with a displaced Zn atom 2.4 Å from it. Nearest to the guest are 1 Zn at 2.37 Å and 4 Te at 2.58 to 2.63 Å."}}, "hops": [{"hop": 1, "between": ["A", "A"], "largest_moves": "Ni by 1.9 Å", "r2SCAN_energies_along_it_eV": [0.0, 0.09, 0.16, 0.12, 0.05, 0.0], "is_the_highest": true, "its_moments_or_occupations_change_on_the_way": true}, {"hop": 2, "between": ["A", "A"], "largest_moves": "Ni by 2.4 Å", "r2SCAN_energies_along_it_eV": [0.0, 0.06, 0.14, 0.15, 0.12, 0.04, 0.01]}], "a_sequence_of_hops_that_repeats": [1, 2], "at_the_highest_saddle": "Nearest to the guest are 4 Te at 2.62 to 2.75 Å and 5 Zn at 2.87 to 3.15 Å."}, "r2SCAN_as_relaxed_by_sites_in_the_supercell_eV": {"64": 0.16, "128": 0.16, "64, for the larger cell's form and saddle": 0.16}, "structures": {"about": "The cells are the host's r²SCAN ones. The atoms are those within 4.5 Å of the guest, in Å from it, as r²SCAN relaxed them. The saddle needn't lie beside the lowest form.", "space_group": "F-43m (216)", "conventional_cell_ang": [[6.114, 0.0, 0.0], [0.0, 6.114, 0.0], [0.0, 0.0, 6.114]], "supercell_ang": [[0.0, 12.227, 12.227], [12.227, 0.0, 12.227], [12.227, 12.227, 0.0]], "lowest_form": ["Ni 0.00 0.00 0.00", "Te -0.84 -0.84 2.24", "Te -0.84 2.24 -0.84", "Te 2.29 -0.87 -0.87", "Zn 0.69 -2.46 0.62", "Zn 0.69 0.62 -2.46", "Zn -2.47 0.66 0.66", "Te 2.22 2.20 2.20", "Zn 0.72 0.71 3.77", "Zn 0.72 3.77 0.70", "Zn 3.79 0.70 0.69", "Te -3.93 -0.88 -0.88", "Te -0.86 -3.94 -0.89", "Te -0.86 -0.88 -3.94", "Zn -2.39 -2.40 -2.41"], "highest_saddle": ["Ni 0.00 0.00 0.00", "Te -1.38 -1.62 1.54", "Te -1.37 1.55 -1.62", "Te 1.71 1.49 1.48", "Te 1.69 -1.53 -1.54", "Zn -2.87 -0.03 -0.04", "Zn 0.19 -0.05 3.05", "Zn 0.19 3.06 -0.06", "Zn 0.19 -3.13 -0.02", "Zn 0.19 -0.01 -3.14", "Zn 3.32 -0.03 -0.04"]}, "notes_on_the_results": {"doubts": ["By the program's test, r²SCAN's top is a crossing of two electronic states, and not a smooth saddle."]}, "warnings_in_any_run_including_those_set_aside": {"cutoff_below_recommended": "The cutoff of 420 eV is below the recommended 500 eV.", "changed_orbitals": "An atom's p, d or f electrons moved to other orbitals or atoms between two SCF runs.", "neb_electronic_states": "The barrier may be based on energies from two different electronic states.", "band_order_not_read": "Two electronic states cross at the path's highest point.", "lost_moment": "An atom or the cell lost its initial magnetic moment.", "neb_end_point": "The last end point has a residual force of 0.0758 eV/Å, so the barrier from this end point is underestimated."}, "run_times": ["a first look at one charge, with several r²SCAN relaxations side by side, in our DFT code (65 atoms): 3,097 s on 16 vCPUs (AMD EPYC).", "a stretch of the search, which is many r²SCAN relaxations and elastic bands, in our DFT code, 6 runs (65 to 129 atoms): 5,094 to 8,016 s each on 32 vCPUs (AMD EPYC).", "r²SCAN single point, in our DFT code, 2 runs (65 atoms): 165 to 196 s each on 16 vCPUs (AMD EPYC).", "r²SCAN single point, at the higher cutoff and on the finer mesh, in our DFT code, 3 runs (129 atoms): 548 to 882 s each on 16 vCPUs (AMD EPYC).", "relaxations in r²SCAN and then in HSE06, in our DFT code (65 atoms): 742 s on 16 vCPUs (AMD EPYC).", "relaxations in r²SCAN and then in HSE06, in our DFT code, 2 runs (65 atoms): 1,101 to 1,120 s each on 32 vCPUs (AMD EPYC, Intel Xeon).", "elastic bands in r²SCAN and then in HSE06, with their ends' relaxations, in our DFT code, 4 runs (65 atoms): 3,448 to 9,394 s each on 32 vCPUs (AMD EPYC, Intel Xeon)."]}